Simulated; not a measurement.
{"formula": "YMg4Pd5", "space_group": "P4/mmm", "property": "plasma frequency and Fermi velocity", "method": {"name": "r²SCAN", "program": "The DFT code and BoltzTraP2 26.3.1", "known_error": "In our tests on 28 metals, its plasma frequencies missed the measured ones by 13% in the median and were mostly too high, most of all in the magnets Fe and FeSn, at 1.7 and 2.6 times the measured."}, "notes": ["BoltzTraP2 interpolated the bands from 1965 irreducible k-points. The sums over the Fermi surface are at 300 K, without spin–orbit coupling. The plasma frequency is Drude's, unscreened. All electrons are taken to have one mean free path λ, which isn't calculated. Correlations that make electrons heavier are left out."], "values": {"plasma_frequency_eV": 5.64, "rms_fermi_velocity_1e5_m_per_s": 7.21, "resistivity_times_mean_free_path_1e-16_ohm_m2": 12.1, "lowest_plasma_frequency_eV": 5.57, "highest_plasma_frequency_eV": 5.67, "resistivity_times_mean_free_path_along_best_axis_1e-16_ohm_m2": 11.8, "resistivity_times_mean_free_path_along_worst_axis_1e-16_ohm_m2": 12.3}, "structure": {"cell": {"a": 3.225, "c": 16.216}, "sites": [["Y", "1a", 0, 0, 0], ["Mg", "2g", 0, 0, 0.2144], ["Mg", "2g", 0, 0, 0.4049], ["Pd", "1d", 0.5, 0.5, 0.5], ["Pd", "2h", 0.5, 0.5, 0.119], ["Pd", "2h", 0.5, 0.5, 0.3101]], "relaxed_in": "r²SCAN", "starting_structure": "a calculated one from the Alexandria database"}, "ground_state": {"method": "r²SCAN", "program": "dft", "energy_above_hull_meV_per_atom": 31, "magnetic_order": "none"}, "notes_on_the_results": {"notes": ["The plasma frequency is 5.67 eV in the ab plane and 5.57 along c, with a root mean square of 5.64. On their own k-mesh, these sums have 0.39 states per eV and atom at the Fermi level.", "The resistivity times λ is 12.3 × 10⁻¹⁶ Ω m² in the ab plane and 11.8 along c, with a harmonic mean of 12.1."]}, "run_times": {"this_property": ["r²SCAN single point with band energies (10 atoms, 288 k-points, bands at 56 k-points): 20 s on 4 vCPUs (AMD EPYC).", "r²SCAN single point with band energies, 9 runs (10 atoms, 288 k-points): from 10 s (bands at 320 k-points) to 37 s (bands at 983 k-points) on 16 vCPUs (AMD EPYC), summing to 3.1 min.", "BoltzTraP2, band interpolation and Boltzmann transport, 5 runs (10 atoms, 10 bands): from 12 s (56 irreducible k-points) to 52 s (1,965 irreducible k-points) on 4 vCPUs (AMD EPYC), summing to 1.9 min.", "Together these used 58 vCPU-minutes."]}}